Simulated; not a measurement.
{"formula": "Ba8Au2In", "space_group": "C2/m", "property": "magnetic ground state among collinear orders", "method": {"name": "r²SCAN", "program": "dft", "known_error": "On metals with no moment on V to Ni or in an f shell in our tests, it told rightly whether a magnet has a net moment or is an antiferromagnet in 4 of 7, gave moments to 7 of 18 that have no magnetic order, and made weak magnets' moments several times too large. Its competing phases and elements may have used any of our builds. Put on one zero, their energies agreed within 0.13 meV per atom in nine of ten, but about one magnetic run in fifty ended in another state."}, "notes": ["The moments are spins alone, and a site's is that within a sphere whose radius is about 0.4 of its atom's shortest bond.", "The values with spin–orbit coupling rest on a further run, with no atom moved and the spins started along c. All the others leave it out.", "The polarisation is averaged over about 0.1 eV, and is negative since it favours the spin of the negative moments.", "This is the lowest state found from two collinear starts."], "caution": "Some of these results are doubtful; see the notes after them.", "structure": {"cell": {"a": 10.833, "b": 15.047, "c": 6.254, "beta": 103.31}, "sites": [["Ba", "4g", 0, 0.2492, 0], ["Ba", "4i", 0.3664, 0, 0.2089], ["Ba", "8j", 0.1857, 0.1332, 0.5927], ["Au", "4h", 0, 0.3183, 0.5], ["In", "2a", 0, 0, 0]], "relaxed_in": "r²SCAN", "starting_structure": "a calculated one from the Alexandria database"}, "values": {"magnetic_order": "ferrimagnetic", "kind_of_order_is_decided_in_this_method": false, "net_moment_μB_per_formula_unit": 0.01, "magnetisation_T": 0.0, "site_moments_μB": {"In": 0.08}, "spin_polarisation_at_fermi_level_percent": -1, "with_spin_orbit": {"net_spin_moment_μB_per_formula_unit": 0.21}, "without_it_on_the_same_k_points": {"net_spin_moment_μB_per_formula_unit": 0.1}}, "ground_state": {"method": "r²SCAN", "program": "dft", "energy_above_hull_meV_per_atom": 82}, "notes_on_the_results": {"notes": ["Its moments are too faint for the states to be ranked, so the kind of order isn't decided.", "The sites' moments are largely cancelled by an opposed spin that is spread over the other atoms and between them. DFT often gives a metal weak moments that the real one lacks, so this one's may not be real."]}}